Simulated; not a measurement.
{"formula": "La2ReO5", "space_group": "I4/m", "property": "orbital make-up of the electronic states", "method": {"name": "r²SCAN, with Löwdin's projections of the states", "program": "our DFT code", "known_error": "In our tests on 61 crystals, our DFT code and VASP agreed within 0.05 eV on a centre and 1 point on a share nine times in ten, but another choice of orbitals often changes a share by 10 to 60% of itself, and typically moves a centre by 0.1 eV, or by 0.3 for an early metal's d and 0.7 for a metal's p."}, "notes": ["Our DFT code projects the states on free atoms' orbitals, made orthogonal by Löwdin's method, and our own script averages over energy, so counts and shares are approximate.", "A shell's centre is the mean energy of the middle 80% of its filled states, over all its element's atoms, and its marks are the means around their 10% and 90% points. Its count includes its share of the bonds, so a formally empty shell has one too.", "What a shell has below the lowest energy that is counted, as in the 2s bands of N, O and F, is left out, so its count can be short.", "Energies are from the valence-band top, and states are counted down to −12 eV. A shell may have gaps between its marks, so its centre is a mean and needn't be a level. Weight in a distant band can pull a mark far out, and the centre too.", "The shares of the highest filled and the lowest empty state are means over any states that are degenerate with them. Those within 0.3 eV can differ, since a flatter band nearby can outweigh that state.", "The rest of the states lies in shells that aren't named, such as most elements' outer s, or in no orbital, as between the atoms. Most metals' empty p shells aren't projected on, so their neighbours' counts and shares take in part of that weight.", "The d shell of La is wide enough to take in part of the neighbours' states, so its weight in the filled states can be too high.", "The f shell of La is empty in the free atom, so its count is mixed in from other states, and its weight in the filled states depends much on the projection.", "These states are calculated without spin–orbit coupling, which would split Re 5d.", "The remaining notes are on the crystal's structure and ground state.", "The gap in r²SCAN is typically 20 to 30% too narrow, by our tests.", "With spin–orbit coupling a gap in r²SCAN is usually too narrow, so it needn't be nearer the real one than the gap without."], "structure": {"cell": {"a": 8.943, "c": 6.032}, "sites": [["La", "8h", 0.106, 0.3181, 0], ["Re", "4e", 0, 0, 0.314], ["O", "4d", 0, 0.5, 0.25], ["O", "16i", 0.0947, 0.8134, 0.242]], "relaxed_in": "r²SCAN", "starting_structure": "a calculated one from the Materials Project"}, "values": {"filled_shells": {"La 5d": {"electrons_per_atom": 1.1, "centre_eV": -3.7, "lower_mark_eV": -5.7, "upper_mark_eV": -2.1}, "La 4f": {"electrons_per_atom": 0.2, "centre_eV": -2.57, "lower_mark_eV": -4.6, "upper_mark_eV": -1.4}, "Re 5d": {"electrons_per_atom": 4.6, "centre_eV": -4.35, "lower_mark_eV": -5.9, "upper_mark_eV": -0.2}, "O 2p": {"electrons_per_atom": 4.8, "centre_eV": -3.31, "lower_mark_eV": -5.6, "upper_mark_eV": -1.7}}, "shares_within_0.3_eV_of_the_valence_band_top_percent": {"O 2p": 50, "Re 5d": 42, "La 5d": 2, "La 4f": 1, "the rest": 4}, "shares_within_0.3_eV_of_the_conduction_band_bottom_percent": {"Re 5d": 59, "O 2p": 29, "La 5d": 7, "La 4f": 2, "the rest": 3}, "shares_of_the_highest_filled_state_percent": {"O 2p": 52, "Re 5d": 41, "La 5d": 2, "La 4f": 1, "the rest": 4}, "shares_of_the_lowest_empty_state_percent": {"Re 5d": 59, "O 2p": 23, "La 5d": 15, "La 4f": 1, "the rest": 3}}, "ground_state": {"method": "r²SCAN", "program": "our DFT code", "energy_above_hull_meV_per_atom": 0, "magnetic_order": "none"}, "run_times": {"this_property": ["Our DFT code, r²SCAN single point with density of states (16 atoms, 5×5×5 k-mesh, 11×11×11 k-mesh for the density of states): 24 s on 16 vCPUs (AMD EPYC)."]}}